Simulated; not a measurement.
{"molecule": "PtMe(cod)", "what": "The cross section and rate for the ionisation of (1,5-cyclooctadiene)(methyl)platinum by electrons, with its polarisability, in the gas", "formula": "C9H15Pt", "ligands": {"Me": "methyl", "cod": "1,5-cyclooctadiene"}, "about": "Each species is calculated as one molecule in vacuum, in its lowest form found. Molecules are chosen to fill series, and some have never been made.", "series": ["The ions of PtMeₙ(cod), in the gas"], "method": {"structure": "The lowest form found of the neutral, a doublet, from starts that the learned potential OrbMol-v2 proposed. It was relaxed in ωB97X-D3(BJ), in PySCF.", "cross_section": "The binary-encounter-Bethe (BEB) model of Kim and Rudd (Phys. Rev. A 50, 3954), a formula with no fitted constant, on the binding and kinetic energies of Hartree–Fock orbitals from PySCF 2.15.1. Those are in def2-TZVP. The level with the largest share (96%) of the orbital that ωB97X-D3(BJ)'s ion lacks is moved to ωB97M-V's vertical ionisation energy, as is any that lies above that, and the others keep Hartree–Fock's energies, which are often too deep. The rates depend strongly on those levels, so they're rougher than the peak. It's the total over all the ions that a collision gives, but leaves out excitation followed by autoionisation. Orbitals of like energies are listed together. Atoms beyond Ne have that basis uncontracted, and SBKJC core potentials, after Huo and Kim (Chem. Phys. Lett. 319, 576). Ionisation from those cores is left out.", "on_G₀W₀'s_levels": "The same sum, on ωB97X-D3(BJ)'s orbitals in that basis, with their binding energies from PySCF's G₀W₀ (density-fitted, by analytic continuation), and with no level moved. Each estimates a band of the photoelectron spectrum, without spin–orbit coupling, though beyond about 20 eV a real band often breaks up into satellites. Levels that DFT puts deeper than 40 eV only keep DFT's energies, and are marked so. A level's make-up is Löwdin's, in the free atoms' orbitals. Each spin has levels of its own, which only roughly stand for the ion's multiplets.", "dipole_and_polarisability": "ωB97M-V without its VV10 term, in PySCF, with all electrons in x2c-TZVPPall and diffuse functions. The polarisability is the electronic part alone, from the dipole in small static fields."}, "checks_against_measurements": ["On 1 measured peak cross section of a transition metal's compound, BEB on Hartree–Fock's levels is off by 0.30 Å² (2.0%), but that is too few to judge. BEB on G₀W₀'s levels is off by 9.7%.", "The rates, and the cross sections away from the peak, aren't checked.", "On 23 measured first photoelectron bands of transition metals' compounds (mostly closed shells), G₀W₀ is off by a mean of 0.25 eV (2.6%) and at most 0.7 eV, which passes the limit of 5% that was set beforehand. Their deeper levels aren't checked.", "On 16 measured polarisabilities (of hydrides, halides, three metallocenes and OsO4), ωB97M-V is off by a mean of 0.31 Å³ (3.6%), which passes the limit of 6% that was set beforehand, as do its trends. It had no case like this one, so this counts as unchecked."], "vertical_ionisation_energy_eV": {"ωB97M-V": 6.22, "PBE0-D3(BJ)": 6.2, "r²SCAN-D4": 6.27, "B2GP-PLYP-D3(BJ)": 6.23}, "Hartree–Fock_orbitals_[binding_eV,kinetic_eV,electrons]": [[6.7, 35.7, 1, "moved to the ionisation energy"], [8.8, 39.2, 1], [9.0, 37.2, 1], [10.0, 53.5, 2], [10.3, 53.2, 2], [10.5, 56.1, 2], [11.0, 37.9, 1], [11.0, 58.8, 2], [12.1, 36.6, 1], [12.3, 39.9, 2], [13.0, 35.4, 4], [13.5, 28.4, 4], [13.7, 34.4, 1], [14.0, 30.9, 2], [14.3, 38.6, 1], [14.7, 32.5, 4], [16.0, 34.5, 2], [16.1, 28.4, 2], [16.5, 27.4, 2], [17.5, 27.7, 4], [18.7, 27.7, 2], [19.6, 28.8, 2], [20.9, 35.3, 2], [22.6, 36.6, 2], [23.4, 33.0, 2], [25.2, 37.3, 2], [26.1, 38.1, 2], [29.0, 38.2, 4], [31.0, 35.5, 2], [69.3, 63.8, 4], [70.8, 63.7, 2], [119.8, 49.0, 2], [305.8, 435.9, 18]], "BEB_cross_section_Å²": {"8 eV": 0.341, "10 eV": 0.854, "12 eV": 2.03, "15 eV": 4.82, "20 eV": 10.7, "30 eV": 19.5, "50 eV": 26.8, "70 eV": 28.4, "100 eV": 27.7, "200 eV": 22.0, "500 eV": 13.0, "1000 eV": 7.87}, "its_peak": {"eV": 74, "Å²": 28.4}, "BEB_rate_coefficient_for_Maxwellian_electrons_m³_per_s": {"kT = 2 eV": {"value": 1.4e-15, "with_the_methods'_highest_and_lowest_ionisation_energies": [1.3e-15, 1.4e-15]}, "kT = 3 eV": {"value": 7.8e-15, "with_the_methods'_highest_and_lowest_ionisation_energies": [7.7e-15, 7.8e-15]}, "kT = 5 eV": {"value": 4.2e-14, "with_the_methods'_highest_and_lowest_ionisation_energies": [4.2e-14, 4.2e-14]}, "kT = 10 eV": {"value": 2e-13, "with_the_methods'_highest_and_lowest_ionisation_energies": [2e-13, 2e-13]}}, "on_G₀W₀'s_levels": {"G₀W₀_levels_[binding_eV,kinetic_eV,electrons,make-up]": [[6.2, 39.6, 1, "42% C 2p, 27% Pt 5d"], [7.9, 44.0, 1, "48% C 2p, 39% Pt 5d"], [8.2, 44.9, 1, "51% C 2p, 38% Pt 5d"], [8.4, 59.8, 1, "84% Pt 5d"], [8.7, 55.1, 3, "72% Pt 5d"], [8.9, 53.3, 2, "68% Pt 5d, 24% C 2p"], [9.1, 53.9, 2, "70% Pt 5d, 22% C 2p"], [10.5, 38.1, 1, "64% C 2p"], [11.1, 37.5, 2, "60% C 2p, 24% H 1s"], [11.3, 35.9, 1, "66% C 2p"], [11.8, 36.3, 4, "72% C 2p, 24% H 1s"], [12.7, 28.2, 4, "56% C 2p, 34% H 1s"], [12.8, 35.4, 3, "62% C 2p, 25% H 1s"], [12.9, 31.4, 1, "59% C 2p, 36% H 1s"], [13.3, 32.9, 4, "68% C 2p, 22% H 1s"], [14.4, 34.7, 2, "88% C 2p"], [14.7, 29.2, 2, "72% C 2p, 22% H 1s"], [15.1, 28.1, 2, "67% C 2p, 27% H 1s"], [15.8, 28.5, 4, "68% C 2p, 24% H 1s"], [16.8, 29.0, 2, "55% C 2p, 28% H 1s"], [17.6, 27.2, 2, "56% C 2p, 27% H 1s"], [18.4, 36.0, 2, "47% C 2p, 28% C 2s"], [19.9, 37.4, 2, "42% C 2p, 31% C 2s"], [20.5, 34.1, 2, "52% C 2s, 40% H 1s"], [21.8, 38.2, 2, "45% C 2s, 33% C 2p"], [22.5, 38.7, 2, "45% C 2s, 34% C 2p"], [24.7, 39.0, 4, "63% C 2s"], [26.3, 35.9, 2, "68% C 2s"], [62.3, 64.4, 6, "99% Pt 5p", "DFT's"], [108.2, 50.2, 2, "97% Pt 5s", "DFT's"], [279.8, 435.5, 18, "99% C 1s", "DFT's"]], "BEB_cross_section_Å²": {"8 eV": 0.322, "10 eV": 1.58, "12 eV": 3.42, "15 eV": 7.5, "20 eV": 14.8, "30 eV": 24.9, "50 eV": 32.6, "70 eV": 33.9, "100 eV": 32.6, "200 eV": 25.5, "500 eV": 14.9, "1000 eV": 8.98}, "its_peak": {"eV": 70, "Å²": 33.9}, "BEB_rate_coefficient_for_Maxwellian_electrons_m³_per_s": {"kT = 2 eV": 2.1e-15, "kT = 3 eV": 1.2e-14, "kT = 5 eV": 6e-14, "kT = 10 eV": 2.6e-13}, "agreement": "Its first level, at 6.22 eV, is within 1% of ωB97M-V's vertical ionisation energy without its spin–orbit shift. Its peak is 19% above that on Hartree–Fock's levels, and its rate at kT = 3 eV is 50% above theirs."}, "in_ωB97M-V": {"dipole_moment_D": 3.67, "mean_polarisability_Å³": 21.0}, "atoms_in_ωB97X-D3(BJ)_Å": "Pt 0.000 0.000 0.000; C -0.794 -0.004 -1.909; H -1.015 -1.043 -2.220; H -1.752 0.547 -1.937; H -0.133 0.436 -2.677; C 1.239 1.926 1.960; C 2.337 1.895 0.876; C 1.918 1.177 -0.394; C 2.134 -0.169 -0.650; C 2.775 -1.161 0.296; C 2.336 -1.018 1.768; C 0.872 -0.638 1.932; C 0.402 0.667 2.048; H 1.691 2.153 2.943; H 0.549 2.757 1.741; H 2.605 2.932 0.621; H 3.257 1.438 1.269; H 1.637 1.807 -1.244; H 2.053 -0.499 -1.691; H 3.876 -1.095 0.221; H 2.505 -2.167 -0.061; H 2.967 -0.286 2.292; H 2.512 -1.978 2.278; H 0.206 -1.437 2.280; H -0.588 0.803 2.501", "run_times": ["ωB97X-D3(BJ) relaxations of a neutral species, with its vibrations, and its single points in four functionals and with spin–orbit coupling, and its ions at that structure, its Hartree–Fock orbitals and its dipole in small fields, in PySCF (25 atoms): 1,612 s on 16 vCPUs (AMD EPYC).", "ωB97X-D3(BJ) single points of a neutral and its cation, with the neutral's Hartree–Fock orbitals and G0W0 levels, in PySCF (25 atoms): 453 s on 16 vCPUs (AMD EPYC)."]}